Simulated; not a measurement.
{"material": "SnTa3S6", "space_group": "P6_3/mcm (193)", "method": "Plane-wave PAW DFT in our DFT code, on a perfect, fully ordered crystal, which may really be disordered, or stable only at another pressure or temperature. The main method, r²SCAN, relaxed it at 0 K within its space group, and searched its primitive cell for a lower electronic or magnetic state. Its Fermi surface is in r²SCAN, PBEsol, LAK (the meta-GGA of Lebeda, Aschebrock and Kümmel), HSE06 and r²SCAN with spin–orbit coupling, all from that structure and any moments, with no further search. Spin–orbit coupling is left out unless it's named. The interpolated bands were cut into sheets at a row of energies, for a thermal mean at 295 K, and Chambers's formula was summed over the electrons' semiclassical orbits on them, without magnetic breakdown. Except in any section on phonons, the scattering isn't calculated. Every state is assumed to have either the same mean free path λ or the same relaxation time, whose size then cancels from the weak-field Hall coefficient. The Hall tensors for assumed scattering in r²SCAN, PBEsol, LAK, HSE06 and r²SCAN with spin–orbit coupling, at 295 and 0 K, and any bands' parts of them, come instead from further runs, in which our own code summed the weak-field limit of Chambers's formula over the sheets' triangles, with no orbits. Those sheets were cut at the usual accuracy.", "definitions": "The Hall tensor R is that of E = (R B) × J, and is negative for electrons. Its mean is a third of its trace. The Hall density is 1/|eR|, from that mean, and counts the carriers only for a single round pocket. ρλ is the resistivity times an equal path, and its mean is that of the mean conductivity. The Hall mobility is the size of the mean R over the mean resistivity, so in an anisotropic metal it mixes directions. It's left out where the anisotropy is extreme, or puts it above the mobility for every choice of axes. The ballistic conductance is per area of the named plane. x lies along a, y in the plane of a and b, and z at right angles to both.", "tests": "Our tests, as shares of a Hall tensor's largest component (or of 0.5e-10 m³/C, if that is more), for assumed scattering: in the main method, finer meshes and sheets moved about 4,000 metals' tensors at 0 K by a median 0.3%, about one in 100 by over 10%, and the worst by 56%. Our own sum over the triangles stands in for the orbits where the usual sheets failed, where ρλ differs over tenfold between directions, or where the tensors at 0 and 295 K lie very far apart. In PBEsol, VASP with BoltzTraP2 repeated 131 cells of up to 8 atoms within a median 2.5% for equal paths and 5% for equal times, though a tenth were over about 20% off, and the worst 73%. The finer settings moved the mean transverse magnetoresistance at 100 T nm by a median 0.3% of itself and up to 20%, where it's over 0.001%. HSE06's k-mesh is twice as coarse as the others', and neither it nor the phonons' meshes were tested.", "lab_check": "Our Hall coefficients missed their lab check, which was fixed beforehand for equal paths. In 15 nonmagnetic compounds at room temperature, two of them silicides and none an aluminide, the main method's differed from the measured ones by a median 59%, with one sign wrong, and 5 of 14 elements' signs were wrong too. For equal times the compounds' differed by 57%, with no sign wrong. With the phonons' own scattering they differed by 39%, with no sign wrong, in the 14 that gave a value. Most of the measurements are of films or were read off figures, and three doubtful ones were left out. Other studies of three of our worst misses, which we looked for only afterwards, differ from those used by up to tenfold and lie nearer to ours, so these figures may overstate our errors up to twofold.", "doubts": ["Some of these results are doubtful; see the notes after them."], "with_the_phonons'_scattering": "Its phonons weren't calculated, so its stability is unchecked too.", "Hall_coefficient_at_295_K_for_assumed_scattering_1e-10_m3_C": {"r²SCAN": {"equal_mean_free_paths": {"field along a": 10.1, "field along c": 15.6, "mean": 11.9}, "equal_relaxation_times": {"field along a": 6.29, "field along c": 14.3, "mean": 8.97}}, "PBEsol": {"equal_mean_free_paths": {"field along a": 9.93, "field along c": 15.4, "mean": 11.7}, "equal_relaxation_times": {"field along a": 6.95, "field along c": 14.3, "mean": 9.41}}, "LAK": {"equal_mean_free_paths": {"field along a": 10.4, "field along c": 15.9, "mean": 12.3}, "equal_relaxation_times": {"field along a": 6.16, "field along c": 14.4, "mean": 8.91}}, "HSE06": {"equal_mean_free_paths": {"field along a": 10.4, "field along c": 15.8, "mean": 12.2}, "equal_relaxation_times": {"field along a": 6.59, "field along c": 14.3, "mean": 9.16}}, "r²SCAN with spin–orbit coupling": {"equal_mean_free_paths": {"field along a": 12.1, "field along c": 16.2, "mean": 13.5}, "equal_relaxation_times": {"field along a": 10.3, "field along c": 14.2, "mean": 11.6}}}, "its_mean_for_equal_paths": {"sign": "All 5 methods with a value have it positive, though they share that assumption.", "range_across_methods_1e-10_m3_C": 1.8, "as_percent_of_their_mean_size": 15.0}, "from_that_mean": {"r²SCAN": {"sign": "as of holes", "Hall_density_1e22_per_cm3": 0.523, "Hall_density_per_atom": 0.111, "Hall_mobility_for_each_nm_of_path_cm2_V_s": 3.17}, "PBEsol": {"sign": "as of holes", "Hall_density_1e22_per_cm3": 0.532, "Hall_density_per_atom": 0.113, "Hall_mobility_for_each_nm_of_path_cm2_V_s": 3.15}, "LAK": {"sign": "as of holes", "Hall_density_1e22_per_cm3": 0.509, "Hall_density_per_atom": 0.108, "Hall_mobility_for_each_nm_of_path_cm2_V_s": 3.22}, "HSE06": {"sign": "as of holes", "Hall_density_1e22_per_cm3": 0.512, "Hall_density_per_atom": 0.108, "Hall_mobility_for_each_nm_of_path_cm2_V_s": 3.21}, "r²SCAN with spin–orbit coupling": {"sign": "as of holes", "Hall_density_1e22_per_cm3": 0.463, "Hall_density_per_atom": 0.098}}, "by_band_in_r²SCAN_for_equal_paths": {"about": "The bands near the Fermi level, upwards in energy, but for those with next to no part. Two that a screw axis sticks together on a face of the zone count as one.", "bands": [{"percent_of_the_conductivity": 20.6, "part_of_the_mean_Hall_coefficient_1e-10_m3_C": 5.78}, {"percent_of_the_conductivity": 26.9, "part_of_the_mean_Hall_coefficient_1e-10_m3_C": 3.62}, {"percent_of_the_conductivity": 52.6, "part_of_the_mean_Hall_coefficient_1e-10_m3_C": 2.53}]}, "magnetoresistance": {"about": "The rise of the resistivity in a field, in % and to no finer than 0.001, for equal paths. It depends only on the field times the path. A mean is over fields and currents along x, y and z. These values have no lab check.", "transverse_mean": {"r²SCAN": {"100 T nm": 2.4, "1000 T nm": 53.0}, "PBEsol": {"100 T nm": 2.5, "1000 T nm": 56.0}, "LAK": {"100 T nm": 2.6, "1000 T nm": 53.0}, "HSE06": {"100 T nm": 2.6, "1000 T nm": 53.0}, "r²SCAN with spin–orbit coupling": {"100 T nm": 2.7, "1000 T nm": 71.0}}, "longitudinal_mean": {"r²SCAN": {"100 T nm": 0.093, "1000 T nm": 0.56}, "PBEsol": {"100 T nm": 0.12, "1000 T nm": 0.73}, "LAK": {"100 T nm": 0.054, "1000 T nm": 0.36}, "HSE06": {"100 T nm": 0.05, "1000 T nm": 0.32}, "r²SCAN with spin–orbit coupling": {"100 T nm": 0.039, "1000 T nm": 0.4}}, "in_r²SCAN_at_100_T_nm": {"field along x": {"current along x": 0.008, "current along y": 0.009, "current along z": 7.1}, "field along y": {"current along x": 0.009, "current along y": 0.008, "current along z": 7.3}, "field along z": {"current along x": 0.076, "current along y": 0.076, "current along z": 0.26}}}, "Fermi_surface": {"r²SCAN": {"rho_lambda_1e-16_ohm_m2": {"along a": 25.9, "along c": 438.0, "mean": 37.7}, "mean_speed_1e5_m_s": 4.3, "ballistic_conductance_1e15_S_m2": {"(0001)": 0.0559, "(10-10)": 0.249, "(11-20)": 0.25, "(10-11)": 0.236}}, "PBEsol": {"rho_lambda_1e-16_ohm_m2": {"along a": 25.7, "along c": 366.0, "mean": 37.3}, "mean_speed_1e5_m_s": 4.13, "ballistic_conductance_1e15_S_m2": {"(0001)": 0.0604, "(10-10)": 0.251, "(11-20)": 0.252, "(10-11)": 0.238}}, "LAK": {"rho_lambda_1e-16_ohm_m2": {"along a": 26.1, "along c": 465.0, "mean": 38.1}, "mean_speed_1e5_m_s": 4.38, "ballistic_conductance_1e15_S_m2": {"(0001)": 0.0544, "(10-10)": 0.246, "(11-20)": 0.248, "(10-11)": 0.233}}, "HSE06": {"rho_lambda_1e-16_ohm_m2": {"along a": 26.0, "along c": 517.0, "mean": 38.0}, "mean_speed_1e5_m_s": 5.01, "ballistic_conductance_1e15_S_m2": {"(0001)": 0.0515, "(10-10)": 0.247, "(11-20)": 0.249, "(10-11)": 0.234}}, "r²SCAN with spin–orbit coupling": {"rho_lambda_1e-16_ohm_m2": {"along a": 26.4, "along c": 598.0, "mean": 38.7}, "mean_speed_1e5_m_s": 4.22, "ballistic_conductance_1e15_S_m2": {"(0001)": 0.0422, "(10-10)": 0.243, "(11-20)": 0.245, "(10-11)": 0.23}}}, "at_0_K": {"Hall_coefficient_1e-10_m3_C": {"r²SCAN": {"equal_mean_free_paths": {"field along a": 9.95, "field along c": 15.5, "mean": 11.8}, "equal_relaxation_times": {"field along a": 6.24, "field along c": 14.3, "mean": 8.93}}}, "largest_change_of_a_component_with_finer_meshes_and_sheets_in_r²SCAN": {"equal_mean_free_paths": {"1e-10_m3_C": 0.037, "percent_of_the_largest_component": 0.2}, "equal_relaxation_times": {"1e-10_m3_C": 0.034, "percent_of_the_largest_component": 0.2}}}, "copper_calculated_likewise": {"Hall_coefficient_at_295_K_1e-10_m3_C": {"with_the_phonons'_scattering": {"r²SCAN": -0.399, "PBEsol": -0.389, "RPBE": -0.477}, "equal_mean_free_paths": {"r²SCAN": -0.357, "PBEsol": -0.358, "LAK": -0.35, "HSE06": -0.375}, "equal_relaxation_times": {"r²SCAN": -0.452, "PBEsol": -0.453, "LAK": -0.444, "HSE06": -0.472}}, "transverse_magnetoresistance_at_100_T_nm_percent": {"r²SCAN": 0.027, "PBEsol": 0.027, "LAK": 0.027, "HSE06": 0.028}}, "structure_in_r²SCAN": {"conventional_cell": {"lengths_A": [5.79, 5.79, 14.5907], "angles_deg": [90.0, 90.0, 120.0]}, "primitive_vectors_A": [[5.79, 0.0, 0.0], [-2.895, 5.0143, 0.0], [0.0, 0.0, 14.5907]], "fractional_sites": [["Sn", 0.0, 0.0, 0.0], ["Sn", 0.0, 0.0, 0.5], ["Ta", 0.0, 0.0, 0.25], ["Ta", 0.0, 0.0, 0.75], ["Ta", 0.3333, 0.6667, 0.25], ["Ta", 0.6667, 0.3333, 0.75], ["Ta", 0.6667, 0.3333, 0.25], ["Ta", 0.3333, 0.6667, 0.75], ["S", 0.3352, 0.0, 0.1435], ["S", 0.0, 0.3352, 0.1435], ["S", 0.6648, 0.6648, 0.1435], ["S", 0.6648, 0.0, 0.6435], ["S", 0.0, 0.6648, 0.6435], ["S", 0.3352, 0.3352, 0.6435], ["S", 0.0, 0.3352, 0.3565], ["S", 0.3352, 0.0, 0.3565], ["S", 0.6648, 0.6648, 0.3565], ["S", 0.0, 0.6648, 0.8565], ["S", 0.6648, 0.0, 0.8565], ["S", 0.3352, 0.3352, 0.8565]]}, "notes_on_the_results": {"doubts": ["In HSE06 the program warned of a possible lower state, with a gap or unpaired spins, though true metals can get that warning too. None was searched for.", "In r²SCAN its ρλ differs 17-fold between directions, so a polycrystal's Hall coefficient can lie far from this mean.", "In r²SCAN with spin–orbit coupling it conducts so poorly in some direction that the Hall components with the current or the Hall voltage along it, and so their mean, may be numerically unsure."]}, "run_times": ["r²SCAN relaxation of the crystal, with a search for lower electronic states, in our DFT code (20 atoms): 322 s on 32 vCPUs (Intel Xeon).", "r²SCAN Fermi sheets at 295 K, with their orbits in a magnetic field, in our DFT code (20 atoms): 91 s on 16 vCPUs (Intel Xeon).", "r²SCAN Fermi sheets at 0 K, with their orbits in a magnetic field, in our DFT code, 2 runs (20 atoms): 88 to 125 s each on 16 vCPUs (Intel Xeon).", "PBEsol Fermi sheets at 295 K, with their orbits in a magnetic field, in our DFT code (20 atoms): 71 s on 16 vCPUs (Intel Xeon).", "LAK Fermi sheets at 295 K, with their orbits in a magnetic field, in our DFT code (20 atoms): 64 s on 16 vCPUs (AMD EPYC).", "HSE06 Fermi sheets at 295 K, with their orbits in a magnetic field, in our DFT code (20 atoms): 123 s on 16 vCPUs (AMD EPYC).", "r²SCAN with spin–orbit coupling Fermi sheets at 295 K, with their orbits in a magnetic field, in our DFT code (20 atoms): 140 s on 16 vCPUs (AMD EPYC).", "r²SCAN Fermi sheets at 295 K, for the sum over their triangles, in our DFT code (20 atoms): 145 s on 16 vCPUs (Intel Xeon).", "PBEsol Fermi sheets at 295 K, for the sum over their triangles, in our DFT code (20 atoms): 59 s on 16 vCPUs (AMD EPYC).", "LAK Fermi sheets at 295 K, for the sum over their triangles, in our DFT code (20 atoms): 123 s on 16 vCPUs (AMD EPYC).", "HSE06 Fermi sheets at 295 K, for the sum over their triangles, in our DFT code (20 atoms): 241 s on 16 vCPUs (AMD EPYC).", "r²SCAN with spin–orbit coupling Fermi sheets at 295 K, for the sum over their triangles, in our DFT code (20 atoms): 276 s on 16 vCPUs (AMD EPYC).", "r²SCAN Fermi sheets at 0 K, for the sum over their triangles, in our DFT code (20 atoms): 49 s on 16 vCPUs (AMD EPYC)."]}